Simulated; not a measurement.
{"material": "amorphous Sb₄₉Ge₁₉S₃₂", "nominal_atomic_percent": {"Ge": 19.0, "S": 32.0, "Sb": 49.0}, "how_its_cells_were_made": "A learned potential (a NEP) cooled 6 melts of about 100 atoms (starting temperature 1200 K) at 0.7 K/ps, under 0.3 GPa, and another, PET-MAD, annealed them. VASP, in r²SCAN+rVV10 without spin, then relaxed each glass's atoms and volume at 0 K. The melts were cooled under a load, which was chosen to bring six trial glasses near their measured densities. So fast a quench leaves more disorder than a real glass has, and the composition may really crystallise or unmix.", "cell": "Number 2 of 6. One cell's values scatter about the glass's.", "atoms_in_the_cell": {"Ge": 19, "S": 33, "Sb": 50}, "structure": {"method": "A learned potential's quench, last relaxed in r²SCAN+rVV10 by our DFT code.", "cubic_cell_side_angstrom": 14.155, "positions_angstrom": {"Ge": [[8.8, 11.94, 6.56], [0.79, 8.79, 1.32], [5.19, 3.82, 8.18], [1.84, 12.09, 6.42], [4.65, 2.95, 1.26], [8.75, 3.15, 8.66], [12.11, 10.25, 11.53], [5.21, 9.25, 13.92], [7.49, 1.02, 1.45], [1.96, 10.92, 0.71], [1.51, 3.49, 12.27], [5.08, 3.0, 12.98], [13.48, 5.66, 0.59], [9.64, 2.81, 6.32], [10.62, 7.38, 12.2], [2.61, 9.72, 4.06], [4.29, 11.87, 7.14], [13.15, 4.45, 5.64], [3.89, 13.85, 4.28]], "S": [[9.8, 2.12, 10.34], [3.48, 4.63, 2.16], [13.26, 6.05, 2.81], [6.67, 4.42, 12.35], [7.21, 6.1, 2.04], [1.58, 13.69, 4.79], [1.94, 7.86, 3.02], [8.48, 5.27, 9.26], [7.71, 2.26, 5.3], [2.78, 5.13, 5.99], [6.61, 2.91, 2.32], [8.57, 1.57, 13.7], [3.52, 10.64, 13.25], [4.37, 7.19, 14.11], [8.56, 6.95, 13.02], [5.63, 7.2, 7.42], [13.51, 6.62, 6.16], [5.95, 9.7, 1.87], [8.89, 13.86, 7.79], [3.53, 4.41, 12.11], [13.04, 9.67, 2.09], [3.12, 6.96, 9.9], [3.67, 10.22, 8.73], [3.18, 11.3, 2.57], [11.38, 5.98, 14.06], [0.23, 4.98, 11.19], [6.65, 2.18, 8.82], [0.71, 7.23, 13.9], [10.88, 9.57, 13.41], [0.94, 10.22, 5.4], [4.45, 9.31, 5.18], [4.3, 1.56, 5.74], [4.05, 13.82, 8.57]], "Sb": [[13.15, 0.98, 10.47], [10.76, 10.92, 9.25], [3.35, 8.26, 7.27], [0.27, 9.0, 10.97], [4.71, 6.82, 2.34], [4.24, 12.89, 10.81], [8.04, 8.7, 4.72], [6.72, 0.35, 6.56], [12.98, 1.61, 3.83], [1.38, 5.4, 9.05], [10.76, 13.27, 1.13], [11.5, 7.8, 2.6], [10.9, 8.64, 5.33], [2.7, 2.85, 8.84], [13.02, 12.71, 12.22], [1.11, 11.76, 10.59], [13.9, 12.44, 8.1], [12.45, 6.48, 8.36], [11.23, 11.53, 5.43], [7.27, 12.27, 4.35], [8.66, 4.1, 13.79], [1.32, 3.49, 4.66], [0.95, 1.68, 6.9], [8.18, 8.6, 1.8], [10.66, 4.08, 11.69], [4.9, 3.98, 5.43], [7.1, 10.22, 7.74], [0.2, 3.13, 0.39], [12.77, 3.07, 8.06], [10.42, 4.78, 4.64], [6.07, 0.61, 12.14], [8.76, 10.93, 13.36], [10.85, 2.94, 2.41], [12.13, 2.01, 13.07], [7.05, 9.02, 11.92], [9.7, 6.73, 7.41], [11.52, 0.93, 6.34], [5.66, 13.43, 0.54], [8.99, 8.7, 9.36], [3.41, 0.65, 1.7], [13.15, 13.07, 2.69], [1.8, 1.18, 11.03], [9.67, 11.28, 2.9], [5.5, 6.13, 9.64], [6.73, 11.52, 10.34], [0.68, 13.3, 0.29], [13.31, 9.39, 8.4], [9.41, 0.55, 3.24], [9.18, 12.75, 11.19], [7.61, 5.85, 4.51]]}}, "density": {"method": "The volume that VASP's r²SCAN+rVV10 gave after the learned potential's quench.", "known_error": "It was about 4% under the measured density in 32 chalcogenide glasses and films.", "g_per_cm3": 4.99}, "thermal_conductivity": {"method": "Calculated by the harmonic theory of Allen and Feldman, in r²SCAN+rVV10 without spin, by our plane-wave PAW DFT code. That relaxed the cell's atoms again at its volume, to 0.003 eV/Å, and found its force constants by perturbation theory, at 300 eV and Γ. They were interpolated to 4×4×4 wavevectors. The long-ranged forces of the Born charges are left out in this cell, where the filled and empty levels at that k-point, which may be a defect's, lie within 0.5 eV, and the levels there are smeared by 0.05 eV. A mode's diffusivity sums its couplings to the others by the heat flux, and we gave that sum's delta function a Gaussian's standard deviation of 0.43 meV, which is four spacings of the lower half of the modes. The modes have Bose–Einstein statistics, and the structure is frozen at every temperature. Anharmonicity, the long free paths of sound waves, any electrons' heat and a film's interfaces are left out.", "known_error": "It usually reads low, and it failed its check on changes. For about 35 chalcogenide glasses and films at room temperature, it gave a median of about 0.75 of the measured value, and 0.6 to 1.15 for eight in ten. Most bulk selenides read about 0.7, as did Ge₂Sb₂Te₅, the best-measured film, while one laboratory's films and two Te-rich glasses mostly read high. It followed the changes among bulk Ge–Ga–Se glasses, but among like tellurides it did worse than assuming none. Other temperatures are unchecked, and many such glasses soften or crystallise below 600 K.", "at_300_k_w_per_m_k": 0.166, "along_x_y_and_z_at_300_k_w_per_m_k": [0.17, 0.177, 0.151], "by_temperature_w_per_m_k": {"100 K": 0.15, "150 K": 0.159, "200 K": 0.163, "250 K": 0.165, "300 K": 0.166, "400 K": 0.167, "500 K": 0.167, "600 K": 0.168}}, "run_times": ["r²SCAN+rVV10 relaxation, perturbation theory and Allen–Feldman sums in our DFT code (102 atoms): 683 s on 16 vCPUs (AMD EPYC)."]}